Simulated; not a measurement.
{"formula": "Nb2V3Mn", "space_group": "P6_3/mmc", "property": "magnetic ground state among collinear orders", "method": {"name": "r²SCAN", "program": "dft", "known_error": "On metals of V to Ni other than oxides and halides in our tests, it told rightly whether a magnet has a net moment or is an antiferromagnet in 82 of 96, made strong magnets' net moments 14% too large on average, and gave moments to 13 of 22 that have no magnetic order. Its competing phases and elements may have used any of our builds. Put on one zero, their energies agreed within 0.13 meV per atom in nine of ten, but about one magnetic run in fifty ended in another state."}, "notes": ["The moments are spins alone, and a site's is that within a sphere whose radius is about 0.4 of its atom's shortest bond.", "Plain r²SCAN's moments in the antiferromagnetic metals that we tested were about right where the measured ones are large, but 1 to 2 μB too high where those are about 2 μB or less. Plain r²SCAN also gives moments, small or large, to many metals that have no magnetic order."], "caution": "Some of these results are doubtful; see the notes after them.", "structure": {"cell": {"a": 5.077, "c": 7.909}, "sites": [["Nb", "4f", "1/3", "2/3", 0.0591], ["V", "6h", 0.833, 0.666, 0.25], ["Mn", "2a", 0, 0, 0]], "relaxed_in": "r²SCAN", "starting_structure": "a calculated one from the Open Quantum Materials Database"}, "values": {"magnetic_order": "antiferromagnetic", "kind_of_order_is_decided_in_this_method": true, "net_moment_μB_per_formula_unit": 0.0, "site_moments_μB": {"V": [0.4, -0.4, 0.37, -0.37], "Mn": [1.35, -1.35]}, "list_of_orders": [{"order": "the ground state's order (spins opposed in 2/3 of the Mn–Mn pairs at 5.08 Å)", "energy_meV_per_magnetic_atom": -2.2}, {"order": "no moments", "energy_meV_per_magnetic_atom": 0}]}, "ground_state": {"method": "r²SCAN", "program": "dft", "energy_above_hull_meV_per_atom": 16}, "notes_on_the_results": {"notes": ["By their coarse meshes of k-points, the list's energies can be several meV off.", "Another structure of this formula, one built by analogy with a form of Ta₂V₃Mn, in space group R-3m, lies 16 meV per atom below the crystal.", "Spins are parallel out to 3.95 Å, and opposed in 2/3 of the Mn–Mn pairs at 5.08 Å and in 2/3 at 6.44 Å. The spins form alternating (100) layers, 4.4 Å apart.", "This is the lowest state found from 32 collinear starts. The list's distances and energies, per Mn, are from rougher runs with fewer k-points, on the structure relaxed from parallel spins. With the two compared states relaxed and with the full k-points, this state lies 6.5 meV per Mn below the state without moments.", "In its magnetic order, a distortion strains the crystal by up to 0.2%, which is averaged out in the structure that is given."]}}